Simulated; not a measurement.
{"formula": "InGa2Te3", "space_group": "C2/m", "property": "effective masses", "method": {"name": "r²SCAN+rVV10 without spin–orbit coupling or phonons, as the bare bands' conductivity masses, averaged over each edge's carriers at 300 K", "program": "The DFT code and BoltzTraP2 26.3.1", "known_error": "In our tests against HSE06 with spin–orbit coupling, r²SCAN's mean masses were 8% off for the electrons of 12 semiconductors and 13% off for the holes of nine, which were mostly too light."}, "notes": ["A carrier's mass is the harmonic mean over directions.", "The distance to the next band is the least at one k-point, among the states within 0.1 eV of the edge.", "Spin–orbit coupling on its heavy atoms can change the masses markedly.", "Coordinates of k are in the reciprocal axes of the conventional cell.", "The remaining notes are on the crystal's structure and ground state.", "The gap in r²SCAN+rVV10 is typically 20 to 30% too narrow, by our tests."], "structure": {"cell": {"a": 17.896, "b": 4.152, "c": 10.808, "beta": 105.94}, "sites": [["In", "4i", 0.1398, 0, 0.4216], ["Ga", "4i", 0.243, 0, 0.2928], ["Ga", "4i", 0.4387, 0, 0.9159], ["Te", "4i", 0.1509, 0, 0.0534], ["Te", "4i", 0.1604, 0, 0.6903], ["Te", "4i", 0.4665, 0, 0.6842]], "relaxed_in": "r²SCAN+rVV10", "starting_structure": "a calculated one, made by putting other elements into a structure from the Materials Project or the Crystallography Open Database and relaxing it with the learned potential PET-OMat"}, "values": {"electron_mass_mₑ": 0.31, "electron_masses_by_direction_mₑ": {"along b": 0.18, "at 2° from a": 0.31, "at 2° from the normal to the ab plane": 1.0}, "electron_mass_within_layers_mₑ": 0.29, "electron_density_of_states_mass_mₑ": 0.57, "effective_density_of_conduction_states_at_300_K_per_cm3": 1.1e+19, "conduction_bottom_at": "near k = (0.97, 0, −0.3)", "distance_to_the_next_conduction_band_eV": 0.02, "hole_mass_mₑ": 0.6, "hole_masses_by_direction_mₑ": {"at 4° from the normal to the bc plane": 0.28, "along b": 1.0, "at 4° from c": 2.7}, "hole_mass_within_layers_mₑ": 0.71, "hole_density_of_states_mass_mₑ": 1.5, "effective_density_of_valence_states_at_300_K_per_cm3": 4.4e+19, "valence_top_at": "near k = (0.79, 0, −0.01)", "distance_to_the_next_valence_band_eV": 0.1}, "ground_state": {"method": "r²SCAN+rVV10", "program": "dft", "energy_above_hull_meV_per_atom": 18, "magnetic_order": "none"}, "notes_on_the_results": {"notes": ["The valence band comes within 0.02 eV of its top at a point near k = (0.97, 0, −0.3) too."]}, "run_times": {"this_property": ["r²SCAN+rVV10 single point with band energies, 5 runs (12 atoms, 24 k-points): from 11 s (bands at 1 k-point) to 1.7 min (bands at 320 k-points) on 4 vCPUs (Intel Xeon), summing to 4.4 min.", "r²SCAN+rVV10 single point with band energies (12 atoms, 24 k-points, bands at 256 k-points): 27 s on 16 vCPUs (Intel Xeon Platinum 8488C).", "r²SCAN+rVV10 single point with band energies (12 atoms, 24 k-points, bands at 257 k-points): 3 s on one H100 GPU.", "BoltzTraP2, band interpolation and Boltzmann transport (12 atoms, 6 bands, 784 irreducible k-points): 25 s on 4 vCPUs (Intel Xeon).", "Together these used 27 vCPU-minutes and 3 s of an H100."]}}